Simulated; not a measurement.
{"formula": "Li2Pt3B", "space_group": "P4_332", "property": "the elastic constants, and the bulk, shear and Young's moduli, in a hybrid", "method": {"name": "small strains in a hybrid, starting from the crystal as relaxed in r²SCANh", "program": "dft", "run_in": "r²SCANh", "as_run": ["There are no elastic constants in r²SCANh. A strained cell's energy doesn't fit a stress that is linear in the strain, as happens near an instability. That was in r²SCAN at r²SCANh's lattice, where the cells are first relaxed, so none was run in r²SCANh."], "in_general": "The crystal is strained slightly along each independent direction, in the hybrid that relaxed it and its own magnetic order. Each cell's atoms are relaxed on a coarse k-mesh, and r²SCAN's change of stress on a fine one corrects for that, except in a magnetic or correlated insulator, or where a strain nearly closes r²SCAN's gap. The moduli are Hill's means at 0 K. The DFT code relaxes the crystal and each strained cell's atoms, and gives the stresses. Our own scripts combine them and fit the constants."}, "values": {"bulk_modulus_in_GPa": null, "shear_modulus_in_GPa": null, "Young's_modulus_in_GPa": null}, "structure": {"cell": {"a": 6.774}, "sites": [["Li", "8c", 0.4457, 0.4457, 0.4457], ["Pt", "12d", 0.125, 0.6895, 0.5605], ["B", "4a", 0.125, 0.125, 0.125]], "relaxed_in": "r²SCANh", "starting_structure": "a measured one from the Crystallography Open Database"}, "notes_on_the_results": {"notes": ["There are no elastic constants in r²SCANh. A strained cell's energy doesn't fit a stress that is linear in the strain, as happens near an instability. That was in r²SCAN at r²SCANh's lattice, where the cells are first relaxed, so none was run in r²SCANh."]}, "run_times": {"this_calculation": ["r²SCAN relaxation in a fixed cell for the elastic constants, 3 runs (24 atoms, 9×9×9 k-mesh): from 31 s (3 steps) to 8.5 min (12 steps) on 16 vCPUs (AMD EPYC), summing to 17 min."]}}